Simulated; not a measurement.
{"film": "amorphous In–W oxide (In:W = 5:1)", "defect": "one added H", "series": "Added H atoms in amorphous In–W oxide (In:W = 5:1), from site to site", "method": "Plane-wave PAW DFT in our DFT code, at the one k-point (¼, ¼, ¼) and at the film's own fixed lattice. r²SCAN found the structures, with the middle of a smooth cutoff at 330 eV in the searches and then at 540 eV. HSE06, DD-PBE0 and HISS are single points at those structures, at 510 eV. DD-PBE0 has 1/ε∞ = 0.258 of exact exchange, by the film's calculated ε∞, and HISS is a double range-separated hybrid. An even number of electrons was relaxed without spin, and then tested for a lower magnetic state in r²SCAN, but in the hybrids' single points only at saddles with a narrow gap, and where W has about a fifth or more of r²SCAN's highest filled level. \"HSE06, relaxed\" is no single point, but has each structure converged again in HSE06. At each charge DFT relaxed starting structures about the site, and for a full shell that stayed there a learned potential proposed more. The lowest form at the site was taken, which needn't be the lowest in the cell. Where hops were searched, it then settled, step by step, into any lower minimum that it reaches with its electrons kept, either over less than 0.2 eV or, if that minimum is no hop away, by a way no higher than its lowest hop. Values are for the settled form unless they say otherwise. No search was made for single electrons on one or two W ions, which r²SCAN may not hold. H was searched throughout one sphere, of radius 3.5 Å about an O, so its forms lie at different places. At +1 it's a hydroxyl. At −1 it was searched as H⁻ on metal, and separately as a hydroxyl beside two electrons that metals trap within 4.2 Å of the H, and a level takes the lower of those in each method unless it says otherwise. That second search mostly began by drawing two metals together as the O between them made way, or by making room for a lone pair on any Sn, Sb or Ge. It had no learned potential, hops or settling, so how fast its form arises is unknown, and charge 0 wasn't started from it. A hop moves an O or H by over 1.5 Å to another site, or changes what an H is bonded to. It keeps any trapped electrons at every minimum and saddle on its way, and in r²SCAN has a barrier back of at least 0.15 eV. Its barrier is r²SCAN's highest saddle over the start, with no zero-point energy or correction for images. Where it has several, those within 0.1 eV of that one were tested too, and some lower ones, as where its prefactor is large. Its rate adds the waiting time over any of them that lengthens the wait by a quarter or more in some method. An untested one may still be the slowest. A rate is along that one way, and counts no time in any minimum but the start. A hop's end may fall further. A single hop may be undone, so these aren't the activation energies of diffusion. Climbing-image nudged elastic bands (NEBs) ran towards the likeliest neighbouring minima. A saddle was sought at each hump, and any that converged was relaxed down both sides, until saddles, or NEBs with no hump, joined the two ends, or a few rounds had run. The lowest hops found are given, with each sort of end in turn. Rates are from harmonic transition-state theory with quantum modes and no thermal expansion, times Skodje and Truhlar's tunnelling factor for a parabolic barrier. A prefactor is one saddle's rate divided by exp(−barrier/kT), so it includes the zero-point energy, which the barrier leaves out. Every method's rate has r²SCAN's prefactor, in which any other mode within 15 cm⁻¹ of zero counts as 15. The modes are the whole cell's, at the lower cutoff. Structures and charges are r²SCAN's. A metal counts as bonded to O and to H within 2.65 and 2.45 Å for In and 2.55 and 2.25 Å for W. A bond to O is broken or made if it passes that by 0.15 Å on both sides. Coordinates are in Å from the O, the vacant site, the H or the middle of two H.", "film's_making": "The film is modelled by 6 cubic and periodic cells of 165 atoms, with no surface and no hydrogen of their own. They're fully oxidised (In at +3, W at +6), so no cation dopes them, and they have no carriers. A learned potential cooled each from a melt, at 30 K/ps from 1,900 to 700 K, at no pressure. Its cations began mixed at random, and cells so small can't show whether they would separate. r²SCAN relaxed the cells to zero pressure, though a cube keeps a shear stress, mostly of 1 to 2 GPa, and aged them: it put a vacancy (neutral, and +2) or a proton at each O, or a hydride beside each metal atom, relaxed, undid that and relaxed again, and kept forms that were over 0.04 eV lower with no O–O or metal–metal bond. A wider search can still find lower ones. A sputtered or ALD film isn't made so, and its structure may differ.", "known_errors": "A random sample of defects was repeated, across some tens of amorphous oxides of In or Sn with various other cations. At the same structures, 55 r²SCAN barriers differed in VASP by 0.04 eV (root mean square; 5% of their mean). Against the RPA at the same structures, 227 barriers differed by 14% of their mean in r²SCAN, 8% in HSE06, 7% in DD-PBE0 and 18% in HISS (root mean squares). On average r²SCAN's were 7% lower, and HISS's 7% higher. The following tests are of the same methods in amorphous In–Ga–Zn oxides, and not in this film. At 34 sites r²SCAN's search was repeated with twice the effort and another seed. Of their 50 lowest barriers, 37 stayed within 0.05 eV. The rest moved by a median of 24%, and three several-fold, mostly as the defect began in another form. At the full cutoff and with opposite finite differences, 12 hops' r²SCAN prefactors moved by 0.08 of a decade (root mean square; 20%), but the harmonic approximation itself wasn't tested. Converged again in cells eight times as large, in r²SCAN at the lower cutoff, 61 barriers moved by 0.10 eV (root mean square; 12% of their mean), and most where the defect rearranges the film widely. Nine more had saddles whose filled level lay over r²SCAN's conduction edge or within 0.3 eV of it, and at least four of those ionised. Even with their electrons kept at the defect, the nine fell by 25% on average (17% in HSE06 at those structures), and two by over 75%. ", "lab_check": "Nothing that this method gives for defects in this film has been checked against measurements. Against six measured amorphous oxides with Sn or Mg, HSE06's gaps were on average 31% too narrow, and HISS's and DD-PBE0's 12 and 15% off (root mean squares). What follows is of the same method in oxides of In, Ga and Zn alone. We found no measurement of single hops in a film, or of H⁻'s, so only H⁺'s long-range diffusion was tested. For H⁺ in crystalline In₂O₃, HSE06's diffusivity at 450 °C was 6 times the measured one, within our bar of 30 times, but its activation energy was 44% (0.21 eV) too high, which misses our bar of 25%. In amorphous InGaZnO₄, HSE06's diffusivity (a geometric mean of eight cells) was off from four measured ones by a factor of 12 (from the logarithms' root mean square), within the bar of 30, being about 12 times too low at 100 °C and 19 times too high at 400. Its activation energy was 54% (0.44 eV) over the slope through those four, which misses the bar of 25%, and the other methods' were 46 to 68% over. The search was widened after the first comparison, in which HSE06 had a factor of 14 and 61%. The four are from one study, by way of a later paper's figure, of films rich in H whose ratio we took to be 1:1:1, and don't lie on one line: deuterium's slope up to 200 °C is 0.89 eV, and H's from 300 °C is 1.29. In crystalline ZnO, where we set no bar as measured slopes disagree, HSE06's diffusivity at 300 °C was about 85 times two measured ones, which traps may lower. Models of films' anneals and transistors' drift that were built on like calculations have missed their tests against measurements.", "cell": {"atoms": "In50 W10 O105", "side_Å": 13.17, "film's_density_g/cm³": 6.73}, "site": "cell 5, site 77, an O that was chosen at random, apart from its cell's others, but its defect then led to a lower form of the cell, in which it needn't be a typical one", "charges": [{"charge": "+1", "start": {"hydrogen_is": "a hydroxyl", "hydrogen": [{"nearest_O_Å": 0.981, "next_O_Å": 1.86, "between_those_O_Å": 2.79, "nearest_O's_metals": "In at 2.17 Å (5 O), In at 2.25 Å (5 O), W at 2.44 Å (6 O)", "Bader_charge_e": 0.62}]}, "search": "19 relaxations at neighbouring places, 46 NEBs and 60 saddles", "hops": [{"hop": "the proton moves to another O", "saddles_on_the_way": 1, "H_moves_Å": [0.62], "film's_change": {"furthest_move": "O by 1.62 Å", "move_over_0.5_Å": "2 O", "bonds_broken": "1 In–O and 1 W–O", "bonds_made": "2 In–O and 1 W–O"}, "saddle": {"its_unstable_mode_moves_most": "H", "hydrogen": [{"nearest_O_Å": 1.215, "next_O_Å": 1.24, "between_those_O_Å": 2.45, "nearest_O's_metals": "W at 2.17 Å (5 O), In at 2.20 Å (5 O), In at 2.36 Å (6 O)", "Bader_charge_e": 0.62}], "atoms_within_3.5_Å_of_the_moving_H_xyz": "H 0.00 0.00 0.00; O 0.26 0.94 -0.73; O -0.31 -0.83 0.87; O -1.85 1.48 0.68; O -1.38 -1.43 -1.67; In 0.42 0.19 2.65; In -0.23 0.09 -2.70; In -2.41 -0.42 1.43; W -0.84 2.71 -0.16; O 1.23 1.88 1.80; In 2.31 1.82 0.03; W 0.47 -2.83 1.43; O 3.21 -0.15 0.11; O 1.54 -1.65 2.38", "imaginary_wavenumber_cm⁻¹": 879}, "end": {"hydrogen_is": "a hydroxyl", "hydrogen": [{"nearest_O_Å": 0.98, "next_O_Å": 1.98, "between_those_O_Å": 2.94, "nearest_O's_metals": "In at 2.23 Å (5 O), W at 2.26 Å (5 O), In at 2.40 Å (6 O)", "Bader_charge_e": 0.61}]}, "end_over_the_start_eV": {"r²SCAN": -0.04, "HSE06": -0.05, "DD-PBE0": -0.05, "HISS": -0.05, "HSE06, relaxed": -0.07}, "barrier_eV": {"r²SCAN": 0.28, "HSE06": 0.3, "DD-PBE0": 0.31, "HISS": 0.38, "HSE06, relaxed": 0.31}, "barrier's_range_across_methods": {"eV": 0.1, "percent_of_their_mean": 31}, "zero-point_change_eV": -0.12, "rates": {"100 °C": {"prefactor_THz": 67.0, "log10_of_the_rate_per_second": {"r²SCAN": 10.0, "HSE06": 9.7, "DD-PBE0": 9.6, "HISS": 8.7, "HSE06, relaxed": 9.7}, "range_in_decades": 1.3, "H's_rate_over_D's": 2.8}, "250 °C": {"prefactor_THz": 26.0, "log10_of_the_rate_per_second": {"r²SCAN": 10.7, "HSE06": 10.5, "DD-PBE0": 10.4, "HISS": 9.8, "HSE06, relaxed": 10.5}, "range_in_decades": 0.9, "H's_rate_over_D's": 2.3}, "400 °C": {"prefactor_THz": 15.0, "log10_of_the_rate_per_second": {"r²SCAN": 11.1, "HSE06": 10.9, "DD-PBE0": 10.9, "HISS": 10.3, "HSE06, relaxed": 10.9}, "range_in_decades": 0.7, "H's_rate_over_D's": 2.0}}}, {"hop": "the proton moves to another O", "saddles_on_the_way": 1, "H_moves_Å": [1.27], "film's_change": {"furthest_move": "O by 1.75 Å", "move_over_0.5_Å": "5 O", "bonds_broken": "1 In–O and 1 W–O", "bonds_made": "2 In–O and 1 W–O"}, "saddle": {"its_unstable_mode_moves_most": "H", "hydrogen": [{"nearest_O_Å": 1.176, "next_O_Å": 1.28, "between_those_O_Å": 2.36, "nearest_O's_metals": "W at 2.04 Å (5 O), In at 2.18 Å (5 O), In at 2.39 Å (6 O)", "Bader_charge_e": 0.63}], "atoms_within_3.5_Å_of_the_moving_H_xyz": "H 0.00 0.00 0.00; O 0.33 -0.96 0.59; O -0.69 1.08 0.01; In -1.92 -0.40 1.17; O 1.29 1.31 -1.57; In 1.21 0.26 2.15; O -0.54 -1.20 -2.12; W 0.07 2.67 -0.73; O -0.70 0.13 2.92; O 2.00 1.92 1.23; O -2.43 -1.94 -0.31; W 1.36 -2.71 0.78; O -0.20 -3.30 -0.15; O 2.45 -1.48 1.68; In 0.56 0.23 -3.29", "imaginary_wavenumber_cm⁻¹": 1128}, "end": {"hydrogen_is": "a hydroxyl", "hydrogen": [{"nearest_O_Å": 0.977, "next_O_Å": 2.09, "between_those_O_Å": 2.52, "nearest_O's_metals": "W at 2.03 Å (5 O), In at 2.27 Å (6 O)", "Bader_charge_e": 0.62}]}, "end_over_the_start_eV": {"r²SCAN": 0.5, "HSE06": 0.48, "DD-PBE0": 0.48, "HISS": 0.49, "HSE06, relaxed": 0.48}, "barrier_eV": {"r²SCAN": 1.1, "HSE06": 1.09, "DD-PBE0": 1.1, "HISS": 1.14, "HSE06, relaxed": 1.08}, "barrier's_range_across_methods": {"eV": 0.06, "percent_of_their_mean": 6}, "zero-point_change_eV": -0.13, "rates": {"100 °C": {"prefactor_THz": 670.0, "log10_of_the_rate_per_second": {"r²SCAN": 0.0, "HSE06": 0.1, "DD-PBE0": 0.0, "HISS": -0.6, "HSE06, relaxed": 0.2}, "range_in_decades": 0.8, "H's_rate_over_D's": 6.0}, "250 °C": {"prefactor_THz": 150.0, "log10_of_the_rate_per_second": {"r²SCAN": 3.6, "HSE06": 3.7, "DD-PBE0": 3.6, "HISS": 3.1, "HSE06, relaxed": 3.7}, "range_in_decades": 0.6, "H's_rate_over_D's": 3.3}, "400 °C": {"prefactor_THz": 73.0, "log10_of_the_rate_per_second": {"r²SCAN": 5.6, "HSE06": 5.7, "DD-PBE0": 5.6, "HISS": 5.3, "HSE06, relaxed": 5.8}, "range_in_decades": 0.5, "H's_rate_over_D's": 2.5}}}, {"hop": "the proton moves to another O", "saddles_on_the_way": 3, "H_moves_Å": [2.81], "film's_change": {"furthest_move": "O by 1.61 Å", "move_over_0.5_Å": "3 O", "bonds_broken": "1 In–O and 1 W–O", "bonds_made": "1 In–O"}, "saddle": {"its_unstable_mode_moves_most": "H", "hydrogen": [{"nearest_O_Å": 1.143, "next_O_Å": 1.31, "between_those_O_Å": 2.35, "nearest_O's_metals": "W at 1.88 Å (6 O), In at 2.25 Å (5 O)", "Bader_charge_e": 0.62}], "atoms_within_3.5_Å_of_the_moving_H_xyz": "H 0.00 0.00 0.00; O 0.86 -0.18 -0.73; O -0.85 -0.54 0.83; W 0.50 -2.01 -0.58; In -0.33 0.86 2.44; O 1.77 0.00 2.06; O -2.27 1.62 -0.66; In -2.84 -0.12 0.35; O 1.29 -2.27 1.19; O -0.82 -2.17 -1.78; O 0.52 2.62 1.49; In 1.98 1.38 -1.89; O 0.10 1.49 -3.02", "imaginary_wavenumber_cm⁻¹": 949}, "end": {"hydrogen_is": "a hydroxyl", "hydrogen": [{"nearest_O_Å": 0.976, "next_O_Å": 1.87, "between_those_O_Å": 2.56, "nearest_O's_metals": "In at 2.12 Å (5 O), In at 2.21 Å (6 O)", "Bader_charge_e": 0.61}]}, "end_over_the_start_eV": {"r²SCAN": 0.68, "HSE06": 0.65, "DD-PBE0": 0.65, "HISS": 0.63, "HSE06, relaxed": 0.66}, "barrier_eV": {"r²SCAN": 1.13, "HSE06": 1.15, "DD-PBE0": 1.16, "HISS": 1.2, "HSE06, relaxed": 1.16}, "barrier's_range_across_methods": {"eV": 0.07, "percent_of_their_mean": 6}, "zero-point_change_eV": -0.13, "rates": {"100 °C": {"prefactor_THz": 800.0, "log10_of_the_rate_per_second": {"r²SCAN": -0.4, "HSE06": -0.6, "DD-PBE0": -0.7, "HISS": -1.4, "HSE06, relaxed": -0.7}, "range_in_decades": 0.9, "H's_rate_over_D's": 4.5}, "250 °C": {"prefactor_THz": 220.0, "log10_of_the_rate_per_second": {"r²SCAN": 3.4, "HSE06": 3.3, "DD-PBE0": 3.2, "HISS": 2.8, "HSE06, relaxed": 3.2}, "range_in_decades": 0.7, "H's_rate_over_D's": 2.8}, "400 °C": {"prefactor_THz": 120.0, "log10_of_the_rate_per_second": {"r²SCAN": 5.6, "HSE06": 5.5, "DD-PBE0": 5.4, "HISS": 5.1, "HSE06, relaxed": 5.4}, "range_in_decades": 0.5, "H's_rate_over_D's": 2.3}}}, {"hop": "the proton moves to another O", "saddles_on_the_way": 1, "H_moves_Å": [3.12], "film's_change": {"furthest_move": "O by 1.18 Å", "move_over_0.5_Å": "2 O", "bonds_broken": "1 W–O", "bonds_made": "1 In–O and 1 W–O"}, "saddle": {"its_unstable_mode_moves_most": "H", "hydrogen": [{"nearest_O_Å": 0.977, "next_O_Å": 1.86, "between_those_O_Å": 2.71, "nearest_O's_metals": "W at 2.04 Å (5 O), In at 2.15 Å (5 O)", "Bader_charge_e": 0.59}], "atoms_within_3.5_Å_of_the_moving_H_xyz": "H 0.00 0.00 0.00; O 0.86 0.44 -0.17; O -1.26 -0.39 1.31; O 0.37 -1.77 -0.94; In -1.54 1.50 0.30; O -1.93 -0.21 -1.16; W 1.97 -1.27 0.00; In -1.77 -2.02 0.20; In 1.65 1.82 1.27; O -0.26 1.87 2.04; O -0.04 0.41 -2.92; W -0.59 -1.24 -2.70; O 2.97 0.07 0.82; In -0.47 -0.09 3.18; O -0.57 3.09 -0.73; O 1.83 -2.48 1.29", "imaginary_wavenumber_cm⁻¹": 459}, "end": {"hydrogen_is": "a hydroxyl", "hydrogen": [{"nearest_O_Å": 0.992, "next_O_Å": 1.62, "between_those_O_Å": 2.57, "nearest_O's_metals": "In at 2.09 Å (6 O), In at 2.10 Å (6 O), In at 2.45 Å (6 O)", "Bader_charge_e": 0.58}]}, "end_over_the_start_eV": {"r²SCAN": 0.79, "HSE06": 0.8, "DD-PBE0": 0.81, "HISS": 0.87, "HSE06, relaxed": 0.8}, "barrier_eV": {"r²SCAN": 1.21, "HSE06": 1.22, "DD-PBE0": 1.23, "HISS": 1.31, "HSE06, relaxed": 1.22}, "barrier's_range_across_methods": {"eV": 0.09, "percent_of_their_mean": 7}, "zero-point_change_eV": -0.03, "rates": {"100 °C": {"prefactor_THz": 13.0, "log10_of_the_rate_per_second": {"r²SCAN": -3.3, "HSE06": -3.4, "DD-PBE0": -3.5, "HISS": -4.5, "HSE06, relaxed": -3.4}, "range_in_decades": 1.2, "H's_rate_over_D's": 1.4}, "250 °C": {"prefactor_THz": 12.0, "log10_of_the_rate_per_second": {"r²SCAN": 1.4, "HSE06": 1.3, "DD-PBE0": 1.3, "HISS": 0.5, "HSE06, relaxed": 1.3}, "range_in_decades": 0.9, "H's_rate_over_D's": 1.3}, "400 °C": {"prefactor_THz": 12.0, "log10_of_the_rate_per_second": {"r²SCAN": 4.0, "HSE06": 3.9, "DD-PBE0": 3.9, "HISS": 3.3, "HSE06, relaxed": 4.0}, "range_in_decades": 0.7, "H's_rate_over_D's": 1.3}}}]}, {"charge": "−1", "start": {"hydrogen_is": "H on metal", "hydrogen": [{"nearest_O_Å": 2.593, "its_metals": "In at 1.86 Å (4 O), In at 2.03 Å (5 O)", "Bader_charge_e": -0.43}]}, "search": "43 relaxations at neighbouring places, 20 NEBs and 30 saddles", "hops": [{"hop": "H moves among the metals", "saddles_on_the_way": 1, "H_moves_Å": [3.08], "film's_change": {"furthest_move": "O by 2.93 Å", "move_over_0.5_Å": "3 O and 1 W", "bonds_broken": "4 In–O", "bonds_made": "4 In–O"}, "saddle": {"its_unstable_mode_moves_most": "H", "hydrogen": [{"nearest_O_Å": 2.426, "its_metals": "In at 1.73 Å (5 O)", "Bader_charge_e": -0.34}], "atoms_within_3.5_Å_of_the_moving_H_xyz": "H 0.00 0.00 0.00; In -0.40 0.39 1.64; O -0.37 1.65 -1.74; O 2.44 0.14 -0.42; O 1.08 -1.74 1.62; O -1.50 -1.68 1.36; In 1.46 2.12 -0.55; O 0.27 2.42 1.13; O -2.42 1.54 0.01; W -0.14 -2.83 0.89; O -1.94 -1.14 -2.06; O 0.79 -3.14 -0.63; W -1.61 2.95 -0.80", "imaginary_wavenumber_cm⁻¹": 63}, "end": {"hydrogen_is": "H on metal", "hydrogen": [{"nearest_O_Å": 2.305, "its_metals": "In at 1.92 Å (5 O), In at 2.04 Å (6 O), In at 2.41 Å (6 O)", "Bader_charge_e": -0.47}]}, "end_over_the_start_eV": {"r²SCAN": 0.62, "HSE06": 0.67, "DD-PBE0": 0.68, "HISS": 0.74}, "barrier_eV": {"r²SCAN": 0.97, "HSE06": 1.08, "DD-PBE0": 1.08, "HISS": 1.24, "HSE06, relaxed": 1.06}, "barrier's_range_across_methods": {"eV": 0.27, "percent_of_their_mean": 25}, "zero-point_change_eV": -0.05, "rates": {"100 °C": {"prefactor_THz": 160.0, "log10_of_the_rate_per_second": {"r²SCAN": 1.1, "HSE06": -0.4, "DD-PBE0": -0.5, "HISS": -2.6, "HSE06, relaxed": -0.1}, "range_in_decades": 3.6, "H's_rate_over_D's": 0.9}, "250 °C": {"prefactor_THz": 140.0, "log10_of_the_rate_per_second": {"r²SCAN": 4.8, "HSE06": 3.8, "DD-PBE0": 3.7, "HISS": 2.2, "HSE06, relaxed": 4.0}, "range_in_decades": 2.6, "H's_rate_over_D's": 1.0}, "400 °C": {"prefactor_THz": 140.0, "log10_of_the_rate_per_second": {"r²SCAN": 6.9, "HSE06": 6.1, "DD-PBE0": 6.0, "HISS": 4.9, "HSE06, relaxed": 6.2}, "range_in_decades": 2.0, "H's_rate_over_D's": 1.0}}, "notes": ["At the end, relaxing in HSE06 led to another structure, with a move of 0.8 Å, so that has no value."]}, {"hop": "from H on metal to a hydroxyl", "saddles_on_the_way": 1, "H_moves_Å": [3.35], "film's_change": {"furthest_move": "O by 0.91 Å", "move_over_0.5_Å": "5 O", "bonds_broken": "3 In–O", "bonds_made": "3 In–O"}, "saddle": {"its_unstable_mode_moves_most": "H", "hydrogen": [{"nearest_O_Å": 1.337, "next_O_Å": 2.65, "between_those_O_Å": 2.64, "nearest_O's_metals": "W at 1.81 Å (5 O)", "its_metals": "In at 2.00 Å (4 O), In at 2.13 Å (4 O)", "Bader_charge_e": 0.01}], "atoms_within_3.5_Å_of_the_moving_H_xyz": "H 0.00 0.00 0.00; O -0.59 1.11 -0.44; In -1.45 -1.09 0.84; In 1.45 -0.43 1.49; O 1.59 0.91 -1.92; W 0.44 2.39 -1.21; O -0.22 -0.66 2.75; O 2.40 1.33 0.83; O -0.04 -1.76 -2.39; O -1.93 -2.62 -0.68; O -3.30 0.00 0.64; O -1.27 2.20 2.28", "imaginary_wavenumber_cm⁻¹": 1350}, "end": {"hydrogen_is": "a hydroxyl", "hydrogen": [{"nearest_O_Å": 0.981, "next_O_Å": 1.93, "between_those_O_Å": 2.74, "nearest_O's_metals": "W at 2.02 Å (5 O), In at 2.41 Å (4 O)", "Bader_charge_e": 0.61}], "trapped_electrons": {"of_the_highest_filled_level": "In with 4 O has 20% (and gains 0.56 e), In with 4 O has 19% (and gains 0.61 e)", "closest_of_those_metals": "In–In at 2.80 Å, against 3.22 in the perfect film"}}, "end_over_the_start_eV": {"r²SCAN": 0.35, "HSE06": 0.25, "DD-PBE0": 0.26, "HISS": 0.41, "HSE06, relaxed": 0.23}, "barrier_eV": {"r²SCAN": 1.37, "HSE06": 1.46, "DD-PBE0": 1.48, "HISS": 1.73, "HSE06, relaxed": 1.46}, "barrier's_range_across_methods": {"eV": 0.36, "percent_of_their_mean": 24}, "zero-point_change_eV": -0.11, "rates": {"100 °C": {"prefactor_THz": 11000.0, "log10_of_the_rate_per_second": {"r²SCAN": -2.5, "HSE06": -3.7, "DD-PBE0": -4.0, "HISS": -7.3, "HSE06, relaxed": -3.7}, "range_in_decades": 4.8, "H's_rate_over_D's": 4.7}, "250 °C": {"prefactor_THz": 2600.0, "log10_of_the_rate_per_second": {"r²SCAN": 2.2, "HSE06": 1.4, "DD-PBE0": 1.1, "HISS": -1.2, "HSE06, relaxed": 1.4}, "range_in_decades": 3.5, "H's_rate_over_D's": 2.3}, "400 °C": {"prefactor_THz": 1600.0, "log10_of_the_rate_per_second": {"r²SCAN": 4.9, "HSE06": 4.3, "DD-PBE0": 4.1, "HISS": 2.3, "HSE06, relaxed": 4.3}, "range_in_decades": 2.7, "H's_rate_over_D's": 1.8}}, "notes": ["Its prefactor is unusually large, as the modes are much softer at the saddle. The harmonic rate may be too high."]}]}], "note_on_the_runs": "A run of rough relaxations has up to four, with the time of all and the steps of the longest.", "run_times": ["rough r²SCAN relaxations of a search, in our DFT code, 38 runs (166 atoms): 235 to 2,799 s each on 4 vCPUs (AMD EPYC, Intel Xeon).", "rough r²SCAN bands, with their saddles and descents, in our DFT code, 137 runs (166 atoms): 264 to 13,117 s each on 4 vCPUs (AMD EPYC, AMD EPYC 9755, Intel Xeon).", "r²SCAN saddle search and single point, in our DFT code, 6 runs (166 atoms): 429 to 1,057 s each on 8 vCPUs (AMD EPYC 9755, Intel Xeon).", "single points in HSE06, DD-PBE0, HISS, with the search for lower states, in our DFT code, 12 runs (166 atoms): 43 to 71 s each on one H100.", "HSE06 saddle search and single point, in our DFT code, 6 runs (166 atoms): 37 to 52 s each on one H100.", "r²SCAN relaxation and single point, in our DFT code, 6 runs (166 atoms): 278 to 953 s each on 8 vCPUs (AMD EPYC, AMD EPYC 9755, Intel Xeon).", "HSE06 relaxation and single point, in our DFT code, 6 runs (166 atoms): 25 to 34 s each on one H100.", "the whole cell's rough r²SCAN force constants, by finite differences, in our DFT code, 8 runs (166 atoms): 170 to 225 s each on one H100."]}